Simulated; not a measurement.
{"formula": "Rb2NiAuO4", "space_group": "Cm", "property": "band gap", "method": {"name": "HSE06, without phonons or spin–orbit coupling, but for the values that name the coupling", "program": "dft", "known_error": "In our tests on 44 magnetic insulators of 3d metals, HSE06 missed the measured gap, mostly an edge of absorption, by 0.7 eV on average, and was usually too wide."}, "notes": ["Whether the gap is direct is judged in the zone of the magnetic cell, which is twice as large as the crystal's primitive cell and folds its bands.", "Excitations within a partly filled d shell can absorb light far below this gap.", "That is with the moments along c, and is only an estimate, since a magnet's band edges may be other states in the two methods.", "The remaining notes are on the crystal's structure and ground state.", "The crystal's structure is within 0.1 Å of space group Amm2.", "r²SCAN+U can choose the wrong magnetic order, or give one to a crystal that really has none.", "With a U, an order of the d orbitals can distort a crystal far more than it really does."], "values": {"band_gap_eV": 2.68, "gap_type": "indirect, but nearly direct", "least_direct_gap_eV": 2.7, "band_gap_with_spin_orbit_eV": 2.65, "sizes_of_the_largest_moments_within_atomic_spheres_μB": {"Ni": 0.82}}, "structure": {"cell": {"a": 12.098, "b": 4.752, "c": 5.748, "beta": 90.17}, "sites": [["Rb", "2a", 0, 0, 0], ["Rb", "2a", 0.3933, 0, 0.5002], ["Ni", "2a", 0.6966, 0, 0.5052], ["Au", "2a", 0.7009, 0, 0.0054], ["O", "2a", 0.592, 0, 0.7428], ["O", "2a", 0.5967, 0, 0.2737], ["O", "2a", 0.8003, 0, 0.7287], ["O", "2a", 0.8053, 0, 0.2762]], "relaxed_in": "r²SCAN+U (U = 2.4 eV on Ni)", "starting_structure": "a calculated one from the Open Quantum Materials Database"}, "ground_state": {"method": "r²SCAN+U", "program": "dft", "energy_above_hull_meV_per_atom": 7, "band_gap_eV": 1.36, "band_gap_with_spin_orbit_eV": 1.33, "magnetic_order": "antiferromagnetic"}, "notes_on_the_results": {"notes": ["The gap with spin–orbit coupling is HSE06's, less the 0.03 eV that the coupling takes from the gap in r²SCAN+U on this structure.", "The remaining notes are on the crystal's structure and ground state.", "The crystal's relaxation began in space group Amm2 with 8 atoms in the primitive cell, and didn't keep that symmetry."]}, "run_times": {"this_property": ["HSE06 single point with band energies (16 atoms, 36 k-points, bands at 6 k-points, spin-polarised): 4.0 min on 16 vCPUs (Intel Xeon)."]}}